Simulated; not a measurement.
{"formula": "Ba2SrCaSe4", "space_group": "P2/m", "property": "Seebeck coefficient against doping and temperature", "of": {"carriers": "holes"}, "method": {"name": "Boltzmann equation at a constant relaxation time, on r²SCAN's bands with spin–orbit coupling and without rVV10", "program": "The DFT code and BoltzTraP2 26.3.1", "known_error": "In our only tests with gaps over 1 eV in r²SCAN, on three oxides and TiCoSb, whose gaps reach 2.2 eV, it fell short of all 14 measured coefficients, typically by a third."}, "notes": ["BoltzTraP2 interpolated the bands from 315 k-points that symmetry leaves distinct, and misses further points near the edges by about 1 meV.", "Each mass is that of one parabolic band with as many holes and the same conductivity or Seebeck coefficient.", "The values without an axis are for grains of all orientations side by side. In so low a symmetry the axes are the conductivity's principal ones, which are found anew at each doping and temperature.", "While one sign of carrier conducts, the coefficient depends on how the relaxation time changes with energy, and not on its length. The second set of values has scattering in proportion to the density of states, which in doped crystals missed measurements by more, nearly always falling short, and sometimes had the wrong sign.", "The highest power factor is sought among the dopings of 10¹⁷ to 10²¹ per cm³ that give the coefficient the carriers' own sign, and leave the Fermi level within 0.5 eV of the gap.", "Doping only moves the Fermi level in the static crystal's bands, which is crude at 10²¹ per cm³. Phonon drag and polarons are left out, and whether the crystal can be so doped or so heated isn't calculated.", "The remaining notes are on the crystal's structure and ground state.", "The gap in r²SCAN+rVV10 is typically 20 to 30% too narrow, by our tests."], "structure": {"cell": {"a": 7.763, "b": 4.484, "c": 7.786, "beta": 109.41}, "sites": [["Ba", "1a", 0, 0, 0], ["Ba", "1e", 0.5, 0.5, 0], ["Sr", "1f", 0, 0.5, 0.5], ["Ca", "1g", 0.5, 0, 0.5], ["Se", "2m", 0.2496, 0, 0.7316], ["Se", "2n", 0.2628, 0.5, 0.2718]], "relaxed_in": "r²SCAN+rVV10", "starting_structure": "a calculated one from the Alexandria database"}, "values": {"net_doping_per_cm3": [1e+18, 1e+19, 1e+20, 1e+21], "seebeck_coefficient_microvolt_per_K": {"300 K": [500, 307, 140, 46], "600 K": [611, 414, 226, 90], "900 K": [678, 480, 287, 128]}, "seebeck_coefficient_with_scattering_by_density_of_states_microvolt_per_K": {"300 K": [402, 217, 84, 9], "600 K": [524, 329, 151, 23], "900 K": [590, 393, 203, 46]}, "seebeck_coefficient_by_axis_microvolt_per_K": {"best conducting": {"300 K": [488, 297, 138, 48], "600 K": [608, 411, 225, 90], "900 K": [677, 479, 287, 131]}, "second": {"300 K": [506, 313, 141, 46], "600 K": [613, 415, 227, 92], "900 K": [680, 482, 290, 128]}, "third": {"300 K": [507, 313, 140, 45], "600 K": [612, 414, 226, 88], "900 K": [676, 479, 286, 124]}}, "conductivity_over_relaxation_time_1e18_per_ohm_m_s": {"300 K": [0.037, 0.37, 3.5, 26], "600 K": [0.033, 0.33, 3.1, 25], "900 K": [0.028, 0.28, 2.7, 22]}, "conductivity_over_relaxation_time_by_axis_1e18_per_ohm_m_s": {"best conducting": {"300 K": [0.04, 0.39, 3.5, 27], "600 K": [0.033, 0.33, 3.2, 25], "900 K": [0.028, 0.28, 2.7, 22]}, "second": {"300 K": [0.036, 0.36, 3.5, 26], "600 K": [0.033, 0.32, 3.1, 25], "900 K": [0.028, 0.28, 2.7, 22]}, "third": {"300 K": [0.035, 0.35, 3.5, 26], "600 K": [0.032, 0.32, 3.1, 24], "900 K": [0.028, 0.28, 2.7, 21]}}, "fermi_level_below_the_valence_band_top_eV": {"300 K": [-0.08, -0.01, 0.07, 0.26], "600 K": [-0.22, -0.1, 0.03, 0.24], "900 K": [-0.4, -0.22, -0.03, 0.21]}, "conductivity_mass_in_electron_masses": {"300 K": [0.76, 0.77, 0.81, 1.1], "600 K": [0.86, 0.86, 0.9, 1.1], "900 K": [1.0, 1.0, 1.0, 1.3]}, "seebeck_mass_in_electron_masses": {"300 K": [1.1, 1.1, 1.2, 1.6], "600 K": [1.2, 1.2, 1.3, 1.6], "900 K": [1.4, 1.4, 1.4, 1.6]}, "highest_power_factor_over_relaxation_time_1e10_W_per_m_K2_s": {"300 K": 6.9, "600 K": 20, "900 K": 36}, "doping_at_that_power_factor_per_cm3": {"300 K": 1e+20, "600 K": 6e+20, "900 K": 8e+20}, "seebeck_coefficient_at_that_power_factor_microvolt_per_K": {"300 K": 124, "600 K": 116, "900 K": 141}, "gap_of_these_bands_eV": 2.2}, "ground_state": {"method": "r²SCAN+rVV10", "program": "dft", "energy_above_hull_meV_per_atom": 31, "magnetic_order": "none"}, "notes_on_the_results": {"notes": ["The bands have a gap of 2.20 eV, against a gap of 2.32 eV without spin–orbit coupling.", "Within 0.3 eV of their top, the valence bands have maxima at Γ (one valley) and at Γ (one valley, 0.04 eV lower)."]}, "run_times": {"this_property": ["r²SCAN single point, 2 runs (8 atoms): 8 s (36 k-points) and 19 s (144 k-points) on 4 vCPUs (AMD EPYC).", "r²SCAN single point with band energies, 2 runs (8 atoms, 36 k-points): 13 s (bands at 19 k-points) and 24 s (bands at 94 k-points) on 4 vCPUs (AMD EPYC).", "r²SCAN+SOC single point with band energies, 3 runs (8 atoms, 36 k-points): from 10 s (bands at 46 k-points) to 42 s (bands at 159 k-points) on 16 vCPUs, summing to 74 s.", "BoltzTraP2, band interpolation and Boltzmann transport (8 atoms, 10 bands, 315 irreducible k-points): 4 s on 4 vCPUs (Intel Xeon).", "BoltzTraP2, band interpolation and search for valleys (8 atoms, 10 bands, 315 irreducible k-points): 2 s on 4 vCPUs (Intel Xeon).", "Together these used 24 vCPU-minutes."]}}